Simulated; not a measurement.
{"formula": "Ba3Sr4O7", "space_group": "Immm", "property": "point defect", "of": {"defect": "interstitial O"}, "method": {"name": "r²SCAN supercell at one k-point, searched from several starting structures in PBEsol, corrected for its size, and set against HSE06's band edges", "program": "VASP 6.6.1, with our DFT code for the band edges and the permittivity, and pydefect 0.10.1 for the correction", "known_error": "This sort of defect wasn't checked systematically, but donors' levels deeper than 0.1 eV were 0.4 eV from measured ones on average, and anion vacancies' 0.6 eV; formation energies were 0.5 eV off for Schottky and Frenkel pairs, nearly all in halides, and a like calculation of neutral oxygen vacancies was 0.8 eV off."}, "notes": ["Charges from +2 to −2 were calculated, in a supercell of 84 atoms whose images lie 11.3 Å apart. There, at one mean-value k-point, away from Γ, VASP relaxed 16 defect structures with PBEsol, and then, with r²SCAN, the best at each charge that the defect held. A relaxation stops, often at its first step in the second functional, once it is predicted to gain under 4 meV more in the first or 8 meV in the second, and that gain is counted. One that runs out of steps may have up to 50 meV left. The size correction (after Kumagai and Oba) uses a static permittivity of 28 to 43 by axis.", "Each charge's spin was chosen at a k-point that splits degenerate levels, and in PBEsol unless another came close there, so a higher one may be the true one. Only its likeliest places were calculated, so a lower one may have been missed. Only the nearest neighbours are listed, so longer bonds may be left out.", "The remaining notes are on the crystal's structure and ground state.", "The gap in r²SCAN is typically 20 to 30% too narrow, by our tests."], "caution": "Some of these results are doubtful; see the notes after them.", "values": {"stable_charges": null, "transition_levels": null, "formation_energy_with_fermi_level_at_valence_band_top_eV": null, "formation_energy_with_fermi_level_in_mid_gap_eV": null}, "structure": {"cell": {"a": 3.763, "b": 5.336, "c": 26.466}, "sites": [["Ba", "2a", 0, 0, 0], ["Ba", "4i", 0, 0, 0.1451], ["Sr", "4i", 0, 0, 0.2852], ["Sr", "4i", 0, 0, 0.4282], ["O", "2d", 0.5, 0, 0.5], ["O", "4j", 0.5, 0, 0.0735], ["O", "4j", 0.5, 0, 0.2221], ["O", "4j", 0.5, 0, 0.3597]], "relaxed_in": "r²SCAN", "starting_structure": "a calculated one from the Materials Project"}, "ground_state": {"method": "r²SCAN", "program": "our DFT code", "energy_above_hull_meV_per_atom": 36, "magnetic_order": "none"}, "notes_on_the_results": {"notes": ["The band edges are HSE06's, by our DFT code, 3.9 eV apart. Aligned by the mean electrostatic potential, HSE06's valence-band top lies 0.75 eV below r²SCAN's, and its conduction-band bottom 0.33 eV above r²SCAN's, whose gap is 2.78 eV with the supercell's settings. Unless it is said below, a deep level stays put while those edges move, so its depth changes by that edge's shift.", "The defect's levels aren't settled, since at a charge of 0 a run didn't finish or didn't settle.", "The study goes on without counting those runs of the defect, so none of the numbers below is settled. As the Fermi level rises through the gap, the defect's charge goes from 0 to −2. (0/−2) lies 2.29 eV above the valence-band top and 1.57 eV below the conduction-band bottom. It takes more than one electron at once (negative U), and there the charge −1 lies 0.18 eV higher.", "At a charge of −2, it has 2 Sr at 2.23 Å and 2 Ba at 2.47 Å. At a charge of 0, it has 1 O at 1.45 Å, and one O atom has moved 0.7 Å away from it.", "Formation energy, not settled: 0.80 eV with the Fermi level in mid-gap (0.80 eV at the valence-band top and −2.33 eV at the conduction-band bottom), under the conditions of growth that favour the defect most, with a chemical potential, counted from the element at 0 K, of −1.10 eV for O, in equilibrium with O₂ gas at 1000 K and 1 bar. Under the conditions that favour it least, it costs 4.36 eV more. Where the energy is below zero, the defect would form until it had moved the Fermi level. These energies put the crystal 36 meV per atom above its competing phases of other formulas, so it is taken as level with them, which narrows the chemical potentials' range or fixes them.", "At a charge of −2 the defect can capture a hole from the valence-band top, which frees 2.11 eV. Its luminescence isn't settled, since its levels aren't, so these numbers are only for information. The atoms then move, by 4.3 amu^½ Å in mass-weighted distance, and give 1.19 eV to phonons, so the emission peaks at 0.92 eV. Of that relaxation, 0.41 eV is the correction for the cell's size, mostly for the ions' polarisation beyond it. The motion and its forces are only those within the cell. By the forces that set off that motion, the phonons' mean energy is 32 meV, and so the Huang–Rhys factor is 37. That makes the band 0.46 eV wide at half its height in the cold, and 0.62 eV at 300 K. The two states' parabolas cross 0.18 eV up, which is the classical barrier to capture without light. Any error in HSE06's gap passes into these energies. This capture is at the level (−1/−2), 2.11 eV above the valence-band top and 1.75 eV below the conduction-band bottom. That isn't among the levels above, since the state at a charge of −1 misses being stable by 0.18 eV where it comes nearest. In that state, with one unpaired electron and 56% of the atoms' spin on one O, it has 2 Sr at 2.27 Å, 2 O at 2.46 Å and 2 Ba at 2.83 Å.", "At a charge of 0 at least one starting structure didn't settle, or rearranged the whole cell, and is left out."]}, "run_times": {"this_property": ["Our DFT code, r²SCAN single point (14 atoms, 48 k-points): 7 s on 4 vCPUs (Intel Xeon 6975P-C).", "Our DFT code, HSE06 single point with band energies (14 atoms, 49 k-points, bands at 3 k-points): 86 s on 16 vCPUs (AMD EPYC).", "Our DFT code, r²SCAN single point with band energies (14 atoms, 120 k-points, bands at 4 k-points): 12 s on 4 vCPUs (Intel Xeon 6975P-C).", "Our DFT code, r²SCAN DFPT Γ-point phonons, permittivity and Born charges with their ground state (14 atoms, 49 k-points, further k-points of its own for the field's response): 91 s on 4 vCPUs (Intel Xeon 6975P-C).", "pydefect, finite-size charge corrections, 17 runs: 2 to 5 s each on 4 vCPUs (AMD EPYC), summing to 58 s.", "Its runs, timed or not, include those on the perfect crystal, and any on an element, but not those behind its hull of competing phases."]}}